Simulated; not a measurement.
{"formula": "ThIBr3", "space_group": "C2/m", "property": "electric field gradients and quadrupole couplings", "method": {"name": "r²SCAN+rVV10", "program": "dft", "known_error": "In our tests on 74 crystals, 83 quadrupole couplings of various elements lay typically 10% from the measured ones, and within 25% four times in five, though small ones can be far off."}, "notes": ["The gradients are for atoms at rest. Vzz is the tensor's principal value of largest size. A coupling is the size of eQVzz/h, for the isotope's tabulated quadrupole moment Q (Stone, IAEA, INDC(NDS)-0833, 2021). A site's number counts its element's sites in the structure's order.", "Spin–orbit coupling is left out, which can move the gradients at and beside Th and I. In our tests it moved some heavy elements' by next to nothing, and Bi's in Bi₂Se₃ by over half.", "We haven't compared a gradient at Th with measurement, so the known error doesn't cover it.", "The remaining notes are on the crystal's structure and ground state.", "The gap of a halide in r²SCAN+rVV10 is typically 25 to 35% too narrow, by our tests.", "With spin–orbit coupling a gap in r²SCAN+rVV10 is usually too narrow, so it needn't be nearer the real one than the gap without."], "structure": {"cell": {"a": 11.595, "b": 8.987, "c": 7.436, "beta": 96.93}, "sites": [["Th", "4i", 0.2016, 0, 0.4307], ["I", "4i", 0.0643, 0, 0.7699], ["Br", "4i", 0.3362, 0, 0.1558], ["Br", "8j", 0.1358, 0.3096, 0.3368]], "relaxed_in": "r²SCAN+rVV10", "starting_structure": "a calculated one, made by putting other elements into a structure from the Materials Project or the Crystallography Open Database and relaxing it with the learned potential PET-OMat"}, "values": {"sites": {"Th": {"Vzz_1e21_V_per_m2": 11.2, "asymmetry": 0.5, "isotope": "229Th", "quadrupole_coupling_size_MHz": 843, "highest_NQR_line_MHz": 242}, "I": {"Vzz_1e21_V_per_m2": -19.8, "asymmetry": 0.47, "isotope": "127I", "quadrupole_coupling_size_MHz": 330, "highest_NQR_line_MHz": 95.2}, "Br1": {"Vzz_1e21_V_per_m2": 4.22, "asymmetry": 0.52, "Vzz_axis": "towards a neighbouring Th", "isotope": "79Br", "quadrupole_coupling_size_MHz": 31.5, "highest_NQR_line_MHz": 16.4}, "Br2": {"Vzz_1e21_V_per_m2": 10.2, "asymmetry": 0.72, "Vzz_axis": "at 34° to its shortest bond (to Th)", "isotope": "79Br", "quadrupole_coupling_size_MHz": 76.1, "highest_NQR_line_MHz": 41.2}}}, "ground_state": {"method": "r²SCAN+rVV10", "program": "dft", "energy_above_hull_meV_per_atom": 41, "magnetic_order": "none"}, "notes_on_the_results": {"notes": ["By Löwdin's projections, Br1's p orbital along the axis of Vzz holds 1.70 electrons, and the two across it 1.80 each on average; Br2's p orbital along the axis of Vzz holds 1.68 electrons, and the two across it 1.80 each on average. These counts move charge from anions to cations, so they compare only between sites with like neighbours, and to about 0.03 electron. In our tests an imbalance of under 0.2 electron followed the gradient poorly."]}, "run_times": {"this_property": ["r²SCAN+rVV10 single point with electric field gradients (10 atoms, 5×5×5 k-mesh): 8 s on 16 vCPUs (AMD EPYC).", "r²SCAN+rVV10 single point (10 atoms, 5×5×5 k-mesh): 10 s on 16 vCPUs (AMD EPYC).", "Together these used 4.8 vCPU-minutes."]}}